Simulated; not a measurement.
{"material": "amorphous SiO₂/largely crystalline HfO₂ with an oxide layer of 75% Ti and 25% Tb", "family": "dipole layers between amorphous silica and largely crystalline hafnia", "design": {"dopant": "Tb", "codopant": "Ti", "share": 75}, "added_cations_1e14_per_cm2": {"Tb": 1.81, "Ti": 5.44}, "method": "Learned potentials made this structure. NEP89 quenched the two films, and PET-MAD relaxed them, and then, with every mass set to 25 u, melted the middle of the stack at 5000 K, held it at 3200 K for 4.5 ps, cooled it to 1400 K in 9 ps and then to 100 K, and relaxed it. r²SCAN in our DFT code at 500 eV (PAW, Γ point, dipole correction) then relaxed it for up to 12 steps, towards 0.12 eV/Å. Atoms tagged 0 stayed where the potentials put them, and those tagged 2 moved as one body. The undoped stacks' and crystalline oxides' values were calculated beforehand in our DFT code, with the same PAW files. A threshold shift is the vacuum step of a blank, which is the same stack with a layer of HfO₂, less this stack's. The learned potential is poor for open 4f shells, so it melted Y in place of Tb, and only the DFT relaxation tells the two apart. There Tb is trivalent, with its 4f electrons held in the core, so their levels are left out of the gap.", "check_against_measurements": "This method missed its check: for six elements, differences between mean shifts were 0.32 V off, where 0.25 was allowed and predicting no change gives 0.44. That supports a large change's direction, and not its size. The other quantities are unchecked. No measured shift was compared for Tb. Measured with Ti alone, in other stacks: about +0.25 V for 1 nm of its oxide (Maeng et al., Applied Physics Letters 96, 082905, 2010).", "limits": "There is no silicon channel, gate metal or fixed charge, and the layer was put at the interface by hand. The potentials have no explicit long-range electrostatics. PET-MAD's energies favour large dipoles more than r²SCAN's do, so it probably exaggerates differences between layers. The slab's free faces can set its gap. The melt's height is fixed by an assumed volume for each oxide, which the added thickness mostly repeats.", "note": "This is one small glass. Its step scatters from glass to glass by 0.6 to 1.2 V, depending on the layer, so only the mean of many is a prediction. A state's shares are as our DFT code divides it among the atoms, and another division would give other shares.", "caution": "Some of these results are doubtful; see the notes after them.", "zero_of_the_shifts": "The blank only adds HfO₂ to HfO₂, which should shift nothing, yet its vacuum step lies 0.26 ± 0.05 V from that of the stack with no layer, for an unknown cause. So the zero of these shifts is unsure by about that much, and those from the blank were mostly more negative than the measured ones. This layer's mean shift is negative from the blank and positive from the stack with no layer, so the calculation doesn't show which way it moves a threshold.", "threshold_shift_of_all_cells_V": {"mean": -0.127, "standard_error": 0.06, "cells": 128, "mean_from_the_stack_with_no_layer": 0.138}, "r2SCAN": {"vacuum_step_hafnia_less_silica_eV": -0.8, "slab_gap_eV": 2.802, "highest_filled_state_shares": {"O": 0.95, "Si": 0.0, "Hf": 0.05, "Tb": 0.0, "Ti": 0.0}, "lowest_empty_state_shares": {"O": 0.19, "Si": 0.0, "Hf": 0.02, "Tb": 0.0, "Ti": 0.79}, "threshold_shift_V": -0.744, "largest_force_left_eV_per_angstrom": 0.077, "dopants": {"Tb": {"effective_coordination_number": 6.13, "oxygen_bond_angstrom": 2.299, "share_of_its_oxygens_on_Si": 0.17, "share_of_its_oxygens_on_Hf": 0.83}, "Ti": {"effective_coordination_number": 4.41, "oxygen_bond_angstrom": 1.892, "share_of_its_oxygens_on_Si": 0.45, "share_of_its_oxygens_on_Hf": 0.45}}, "Si_O_Si_bridges": 42, "oxygens_on_one_Si": 12, "O_O_bonds": 0}, "structure_from_the_learned_potentials": {"cell_angstrom": [10.5, 10.5, 29.0], "elements": "O Si Si Si O O O Si O O O O O O O Si O O Si Si O O Si O O Si O O Si O Si O Si O Si O O O Si O O O O O Si Si O O O Si O O O O Si O O Si O O O O O Si O Si O Si Si Si O O O O O Hf O Hf O O Hf Hf Hf Hf Hf O O O Hf O O O O Hf O Hf O O O O O O O O O O O O O Hf O Hf Hf O Hf Hf O O O O Hf Hf O O O Hf O O Hf O Hf Hf Hf O O O Hf O O O O Hf O O Tb O O O O Ti O Ti O Ti O O O Tb Ti O Ti Ti O O O O O", "tags": "11101010011010101100010010001110100001111110111101101010100001010011101011112111111121212122222122121222122212212221111121112221112222112212212111111111111111111111111", "positions_angstrom": [[3.392, 8.216, 18.174], [6.945, 9.919, 10.183], [2.222, 7.025, 12.81], [6.634, 8.382, 7.362], [5.703, 1.473, 12.967], [3.826, 2.789, 8.677], [8.534, 10.346, 10.16], [9.465, 2.589, 8.129], [0.504, 2.255, 7.666], [0.683, 7.646, 12.831], [1.651, 6.63, 9.931], [0.215, 10.23, 7.623], [6.324, 9.036, 11.428], [9.564, 5.928, 5.942], [6.045, 0.762, 10.32], [0.152, 10.073, 5.988], [0.191, 5.434, 14.355], [7.061, 4.82, 13.874], [8.408, 1.641, 5.693], [4.251, 2.934, 7.137], [5.741, 6.997, 7.364], [3.249, 1.385, 14.343], [5.97, 5.375, 7.284], [7.142, 5.053, 6.221], [6.81, 5.719, 11.27], [5.689, 0.572, 5.955], [8.088, 7.968, 6.818], [10.138, 7.206, 8.253], [9.704, 0.961, 10.354], [1.986, 5.458, 12.228], [6.089, 4.635, 10.317], [8.391, 1.663, 7.328], [3.577, 3.388, 10.134], [6.766, 9.087, 8.804], [2.854, 0.858, 6.0], [1.548, 0.157, 5.328], [4.211, 0.313, 5.285], [0.76, 0.704, 9.812], [0.003, 6.778, 9.718], [5.5, 5.46, 19.412], [4.447, 4.744, 10.384], [9.266, 9.336, 12.673], [2.01, 3.785, 10.242], [4.683, 4.481, 6.838], [9.642, 7.843, 12.27], [1.666, 1.243, 14.427], [2.415, 6.801, 14.399], [9.231, 2.348, 9.682], [3.076, 2.492, 6.075], [8.178, 1.021, 15.42], [10.295, 5.262, 10.396], [6.43, 4.784, 8.72], [9.73, 7.81, 10.665], [9.149, 4.119, 7.733], [7.127, 6.053, 12.846], [2.651, 0.53, 7.611], [3.426, 7.807, 12.114], [9.586, 7.378, 6.719], [9.504, 0.503, 5.294], [8.792, 3.213, 5.294], [6.974, 1.133, 5.104], [6.445, 3.185, 10.946], [6.045, 9.573, 6.449], [5.581, 1.876, 11.418], [5.433, 1.809, 6.991], [8.686, 4.574, 6.239], [9.845, 1.28, 11.902], [10.02, 0.195, 13.062], [1.409, 5.186, 10.704], [1.196, 0.878, 8.244], [9.283, 0.801, 14.312], [10.424, 8.464, 5.822], [10.021, 2.941, 18.055], [3.281, 2.646, 17.779], [1.323, 2.737, 20.18], [6.8, 4.143, 15.728], [10.295, 1.287, 22.081], [1.838, 1.511, 18.784], [6.579, 0.246, 18.573], [8.535, 2.587, 20.246], [5.138, 1.594, 18.061], [10.144, 4.01, 19.798], [10.393, 9.44, 19.84], [6.985, 9.09, 19.712], [6.795, 5.066, 23.469], [3.116, 5.737, 17.687], [5.046, 9.018, 23.834], [5.268, 2.464, 20.031], [5.046, 7.65, 22.363], [4.502, 9.516, 14.104], [3.29, 3.816, 21.883], [6.794, 6.534, 22.075], [10.298, 3.816, 21.886], [10.294, 5.065, 23.472], [3.292, 1.287, 22.078], [8.508, 1.419, 18.52], [5.042, 3.769, 23.834], [1.547, 9.015, 23.835], [8.233, 2.648, 15.613], [10.294, 6.535, 22.079], [8.648, 10.44, 19.883], [1.546, 3.768, 23.846], [1.544, 0.958, 23.896], [8.544, 0.961, 23.895], [3.594, 4.31, 14.425], [8.541, 6.213, 23.893], [6.802, 3.814, 21.886], [5.046, 0.959, 23.888], [5.092, 8.289, 20.159], [5.045, 2.4, 22.362], [6.802, 9.063, 21.88], [3.644, 4.138, 16.476], [1.544, 7.65, 22.361], [1.543, 6.211, 23.893], [8.545, 7.652, 22.361], [1.616, 6.989, 18.151], [6.94, 2.818, 18.037], [0.257, 6.305, 16.707], [8.236, 5.198, 16.581], [1.597, 7.932, 20.096], [10.294, 10.312, 23.466], [3.258, 9.268, 19.874], [1.6, 10.497, 20.227], [6.869, 7.764, 18.189], [3.296, 6.536, 22.079], [6.797, 10.315, 23.465], [10.297, 9.064, 21.879], [0.174, 0.408, 18.292], [6.65, 3.955, 19.791], [10.392, 8.428, 18.071], [1.544, 2.402, 22.37], [8.546, 2.404, 22.368], [3.294, 10.311, 23.465], [8.55, 3.77, 23.845], [9.931, 8.592, 15.347], [8.398, 5.054, 19.562], [3.293, 5.064, 23.47], [6.798, 1.286, 22.076], [8.665, 7.938, 20.188], [5.046, 6.212, 23.896], [8.548, 9.018, 23.836], [5.017, 6.803, 18.037], [3.294, 9.063, 21.878], [3.653, 0.494, 18.997], [8.813, 6.67, 18.192], [5.253, 2.611, 15.957], [8.589, 6.792, 12.865], [1.097, 0.077, 13.413], [8.821, 0.309, 16.738], [0.163, 9.75, 16.559], [5.981, 7.108, 13.343], [1.846, 4.378, 14.168], [1.187, 0.738, 15.922], [5.021, 1.015, 14.691], [1.04, 2.696, 13.968], [6.738, 0.443, 15.15], [4.893, 7.767, 16.16], [10.015, 4.039, 16.068], [0.609, 7.135, 15.132], [4.414, 0.12, 16.486], [3.767, 9.005, 15.916], [5.085, 8.485, 12.687], [0.452, 5.675, 19.128], [1.774, 8.512, 16.249], [1.689, 4.096, 16.013], [5.416, 5.21, 16.697], [3.997, 2.247, 11.181]]}, "structure_after_r2SCAN": {"cell_angstrom": [10.5, 10.5, 29.0], "elements": "O Si Si Si O O O Si O O O O O O O Si O O Si Si O O Si O O Si O O Si O Si O Si O Si O O O Si O O O O O Si Si O O O Si O O O O Si O O Si O O O O O Si O Si O Si Si Si O O O O O Hf O Hf O O Hf Hf Hf Hf Hf O O O Hf O O O O Hf O Hf O O O O O O O O O O O O O Hf O Hf Hf O Hf Hf O O O O Hf Hf O O O Hf O O Hf O Hf Hf Hf O O O Hf O O O O Hf O O Tb O O O O Ti O Ti O Ti O O O Tb Ti O Ti Ti O O O O O", "tags": "11101010011010101100010010001110100001111110111101101010100001010011101011112111111121212122222122121222122212212221111121112221112222112212212111111111111111111111111", "positions_angstrom": [[4.062, 8.307, 18.227], [7.066, 9.914, 10.172], [2.577, 7.051, 12.801], [6.634, 8.382, 7.362], [6.011, 1.464, 12.962], [3.826, 2.789, 8.677], [8.652, 10.332, 10.176], [9.465, 2.589, 8.129], [0.504, 2.255, 7.666], [1.06, 7.688, 12.891], [1.89, 6.54, 9.713], [0.215, 10.23, 7.623], [6.579, 9.037, 11.464], [9.564, 5.928, 5.942], [6.16, 0.745, 10.314], [0.152, 10.073, 5.988], [0.661, 5.481, 14.47], [7.552, 4.884, 13.842], [8.408, 1.641, 5.693], [4.251, 2.934, 7.137], [5.741, 6.997, 7.364], [3.729, 1.446, 14.462], [5.97, 5.375, 7.284], [7.142, 5.053, 6.221], [6.99, 5.708, 11.259], [5.689, 0.572, 5.955], [8.088, 7.968, 6.818], [10.138, 7.206, 8.253], [9.79, 0.979, 10.39], [2.301, 5.543, 12.148], [6.204, 4.632, 10.338], [8.391, 1.663, 7.328], [3.69, 3.342, 10.174], [6.766, 9.087, 8.804], [2.854, 0.858, 6.0], [1.548, 0.157, 5.328], [4.211, 0.313, 5.285], [0.825, 0.706, 9.815], [0.249, 6.827, 9.661], [6.242, 5.493, 19.411], [4.561, 4.699, 10.444], [9.71, 9.402, 12.734], [2.125, 3.742, 10.336], [4.683, 4.481, 6.838], [10.05, 7.925, 12.257], [2.141, 1.315, 14.447], [2.86, 6.723, 14.362], [9.276, 2.341, 9.69], [3.076, 2.492, 6.075], [8.72, 1.057, 15.503], [10.495, 5.378, 10.465], [6.43, 4.784, 8.72], [10.243, 7.974, 10.656], [9.149, 4.119, 7.733], [7.475, 6.096, 12.788], [2.651, 0.53, 7.611], [3.76, 7.892, 12.138], [9.586, 7.378, 6.719], [9.504, 0.503, 5.294], [8.792, 3.213, 5.294], [6.974, 1.133, 5.104], [6.596, 3.179, 10.929], [6.045, 9.573, 6.449], [5.763, 1.864, 11.428], [5.433, 1.809, 6.991], [8.686, 4.574, 6.239], [10.008, 1.328, 11.929], [10.449, 0.289, 13.067], [1.621, 5.216, 10.681], [1.196, 0.878, 8.244], [9.853, 0.813, 14.422], [10.424, 8.464, 5.822], [10.703, 2.978, 18.171], [3.916, 2.69, 17.872], [2.023, 2.784, 20.297], [7.39, 4.225, 15.711], [11.002, 1.354, 22.203], [2.501, 1.544, 18.915], [7.211, 0.289, 18.718], [9.238, 2.636, 20.362], [5.799, 1.663, 18.234], [10.854, 4.057, 19.915], [11.058, 9.476, 19.954], [7.653, 9.123, 19.829], [7.502, 5.133, 23.591], [3.775, 5.796, 17.771], [5.753, 9.085, 23.956], [5.946, 2.532, 20.157], [5.753, 7.717, 22.485], [4.942, 9.554, 14.227], [3.998, 3.882, 22.006], [7.502, 6.6, 22.197], [11.005, 3.882, 22.008], [11.001, 5.131, 23.594], [4.0, 1.353, 22.2], [9.169, 1.468, 18.645], [5.749, 3.836, 23.956], [2.254, 9.081, 23.957], [8.777, 2.686, 15.668], [11.001, 6.601, 22.201], [9.316, 10.483, 19.988], [2.254, 3.835, 23.968], [2.251, 1.024, 24.018], [9.252, 1.028, 24.017], [4.16, 4.351, 14.471], [9.248, 6.279, 24.015], [7.509, 3.88, 22.008], [5.753, 1.026, 24.01], [5.766, 8.33, 20.289], [5.752, 2.467, 22.484], [7.509, 9.13, 22.002], [4.26, 4.17, 16.542], [2.251, 7.716, 22.483], [2.251, 6.278, 24.015], [9.252, 7.718, 22.483], [2.269, 7.036, 18.235], [7.608, 2.848, 18.166], [0.857, 6.33, 16.831], [8.828, 5.225, 16.618], [2.294, 7.98, 20.186], [11.002, 10.378, 23.588], [3.941, 9.303, 19.986], [2.27, 10.536, 20.329], [7.517, 7.828, 18.285], [4.004, 6.602, 22.201], [7.504, 10.382, 23.587], [11.004, 9.131, 22.001], [0.826, 0.445, 18.38], [7.366, 4.005, 19.904], [11.038, 8.468, 18.177], [2.251, 2.469, 22.492], [9.254, 2.471, 22.49], [4.001, 10.378, 23.587], [9.257, 3.836, 23.967], [10.469, 8.598, 15.481], [9.105, 5.096, 19.679], [4.001, 5.13, 23.592], [7.505, 1.352, 22.198], [9.348, 7.988, 20.298], [5.754, 6.278, 24.018], [9.255, 9.085, 23.958], [5.676, 6.844, 18.064], [4.001, 9.13, 22.0], [4.334, 0.547, 19.138], [9.45, 6.696, 18.274], [5.849, 2.683, 15.992], [8.915, 6.877, 12.694], [1.559, 0.279, 13.3], [9.375, 0.372, 16.837], [0.732, 9.77, 16.657], [6.336, 7.123, 13.367], [2.413, 4.487, 14.271], [1.694, 0.706, 15.912], [5.522, 1.067, 14.776], [1.515, 2.807, 14.143], [7.281, 0.515, 15.142], [5.542, 7.832, 16.219], [10.606, 4.013, 16.151], [1.116, 7.136, 15.236], [5.01, 0.192, 16.581], [4.362, 9.055, 16.086], [5.413, 8.518, 12.778], [1.147, 5.718, 19.237], [2.372, 8.515, 16.309], [2.305, 4.257, 16.103], [6.016, 5.266, 16.706], [4.166, 2.208, 11.208]]}, "notes_on_the_results": {"known_limit": "Where our DFT code holds a lanthanide's 4f shell in the core, it uses pslibrary's PAW files with an added f projector. That projector was set by agreement with VASP, so a repeat in VASP isn't wholly independent. "}, "run_times": ["melt and quench of 2 cells with the learned potential PET-MAD, 64 runs (167 atoms): 2,082 to 5,155 s each on 4 vCPUs (AMD EPYC, Intel Xeon).", "r²SCAN relaxation in our DFT code, 128 runs (167 atoms): 120 to 1,335 s each on 16 vCPUs (AMD EPYC, Intel Xeon).", "HSE06 single point in our DFT code, 4 runs (167 atoms): 457 to 1,070 s each on 16 vCPUs (AMD EPYC, Intel Xeon)."]}